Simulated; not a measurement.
{"material": "Zr₂Ni on SiGe(110)", "family": "metallic compounds on silicon and germanium", "design": {"semiconductor": "SiGe", "face": "(110)", "contact": "Zr2Ni"}, "name": "Zr₂Ni on SiGe(110)", "semiconductor": "SiGe", "semiconductor_face": "(110)", "contact": "Zr2Ni", "contact_structure": "relaxed from COD 1539772", "contact_space_group": "I4/mcm", "spin": "none, so any magnetic order is left out", "terminating_element": null, "segregated_element": null, "method": "Periodic cells of alternating semiconductor and contact, each with two interfaces and its own orientation of the contact, which takes the strain. The learned potential PET-MAD chose each cell's endings and arrangement. Our DFT code then relaxed all but the semiconductor's middle in r²SCAN (PAW, 480 eV). A barrier joins r²SCAN's Fermi level to the bulk's HSE06 band edges through the electrostatic potential in that middle, with spin–orbit coupling in the valence edge. It and the interface energy are means of the cell's two interfaces. The interface energy is against the bulk semiconductor and the strained contact, whose strain energy is the learned potential's, at the chemical potentials given, which are in the middle of any range that is left free, and against the pure element for any added atoms. That with no reservoir has each cell at the potentials that favour it least, of those that the two crystals allow. A relaxation has settled once its forces are under 0.12 eV/Å and the next step promises under 0.03 eV, or once they are under 0.35 eV/Å and two steps have gained under 0.03 eV.", "check_against_measurements": {"summary": "This method failed its comparison with measurements on such contacts. Against published barriers of 12 compound contacts on Si and Ge, half of them sputtered nitrides and most with one reading, it was 0.30 eV off (root mean square). The difference between two contacts was 0.36 eV off, which is worse than the 0.26 eV of predicting none, and had the right sign in only 7 of 18 pairs that differ by 0.2 eV or more. Three of the nitrides, including the worst miss, had an amorphous layer at the interface, which the calculation lacks, but it fails without them too. SiGe and interface energies are unchecked. So these values are this method's, and aren't known to be a real contact's.", "properties": {}}, "notes": ["every interface is clean and at 0 K; the search lets the outer 3 to 4 Å of each crystal mix, which for a reactive metal can take up most or all of the contact, as that may be only 11 Å thick", "the search is short and can miss the lowest arrangement, and the barriers have no image lowering or band bending", "the k-mesh is shifted to leave out the zone's centre, so states at a band's very edge aren't sampled; a negative barrier means that the Fermi level lies in the band, and its size is rough", "VASP supplied the band edges' small steps from the k-mesh to the true extrema, and the spin–orbit shift", "SiGe is an ordered crystal, which stands for the alloy with equal parts"], "caution": "Some of these results are doubtful; see the notes after them.", "electron_barrier_eV": 0.6, "hole_barrier_eV": 0.43, "hse06_band_gap_eV": 1.03, "interface_energy_J_per_m2": -0.43, "interface_energy_with_no_reservoir_J_per_m2": -0.35, "values_are": "means over the cells", "cells_without_a_result": 0, "barrier_standard_error_eV": 0.09, "barrier_standard_error_is": "from the difference between a cell's two interfaces", "chemical_potentials_against_the_elements_eV": {"Si": 0.01, "Ge": 0.01, "Zr": -0.23, "Ni": -0.48}, "cells": [{"contact_face": "(100)", "contact_strains_percent": [5.7, 1.0], "area_angstrom2": 108.7, "formula": "Ge64Ni25Si62Zr59", "electron_barrier_eV": 0.59, "hole_barrier_eV": 0.44, "interface_energy_J_per_m2": -0.57, "rough_electron_barriers_at_the_semiconductors_upper_and_lower_faces_from_the_field_in_its_middle_eV": [0.83, 0.35], "depth_of_the_deepest_atom_whose_bonding_differs_from_the_bulks_angstrom": 3.9, "k_mesh": [6, 2, 1], "largest_force_eV_per_angstrom": 0.071, "relaxation_settled": true, "thickest_mixed_layer_angstrom": 4.8, "contact_atoms": 84, "contact_atoms_over_3.6_angstrom_from_the_semiconductors": 38, "structure_from_the_learned_potential": {"lattice_angstrom": [[0.0, 5.545, 0.0], [-19.603, 0.0, 0.0], [-3.792, 2.484, 38.549]], "species": ["Zr", "Zr", "Zr", "Zr", "Zr", "Zr", "Ni", "Ni", "Ni", "Ni", "Ni", "Ni", "Si", "Ge", "Si", "Ge", "Zr", "Zr", "Zr", "Si", "Si", "Zr", "Zr", "Zr", "Zr", "Zr", "Ge", "Zr", "Ge", "Ge", "Si", "Si", "Zr", "Ge", "Ge", "Ge", "Si", "Si", "Si", "Si", "Ge", "Si", "Ge", "Si", "Si", "Si", "Ge", "Ge", "Si", "Ge", "Ge", "Si", "Ge", "Si", "Si", "Si", "Si", "Si", "Ge", "Ge", "Ge", "Ge", "Ge", "Si", "Si", "Si", "Si", "Si", "Ge", "Ge", "Ge", "Ge", "Ge", "Si", "Si", "Si", "Si", "Si", "Ge", "Ge", "Ge", "Ge", "Ge", "Si", "Si", "Si", "Si", "Si", "Ge", "Ge", "Ge", "Ge", "Ge", "Si", "Si", "Si", "Si", "Si", "Ge", "Ge", "Ge", "Ge", "Ge", "Si", "Si", "Si", "Si", "Si", "Ge", "Ge", "Ge", "Ge", "Ge", "Si", "Si", "Si", "Si", "Si", "Ge", "Ge", "Ge", "Ge", "Ge", "Ge", "Ge", "Ge", "Ge", "Ge", "Si", "Si", "Si", "Si", "Si", "Si", "Zr", "Zr", "Si", "Ge", "Ge", "Si", "Ge", "Zr", "Ni", "Ge", "Si", "Ge", "Ge", "Ge", "Si", "Zr", "Zr", "Zr", "Zr", "Zr", "Ge", "Ge", "Zr", "Zr", "Zr", "Zr", "Zr", "Si", "Ni", "Ni", "Ni", "Ni", "Ni", "Ni", "Zr", "Zr", "Zr", "Zr", "Zr", "Zr", "Zr", "Zr", "Zr", "Zr", "Zr", "Zr", "Ni", "Ni", "Ni", "Ni", "Ni", "Ni", "Zr", "Zr", "Zr", "Zr", "Zr", "Zr", "Zr", "Zr", "Zr", "Zr", "Zr", "Zr", "Ni", "Ni", "Ni", "Ni", "Ni", "Ni", "Zr", "Zr", "Zr", "Zr", "Zr", "Zr"], "cartesian_positions_angstrom": [[-0.515, 3.197, -15.984], [-7.247, 3.093, -15.989], [-13.723, 3.242, -15.721], [-15.776, 0.464, -15.634], [-9.361, 0.531, -15.848], [-2.432, 0.406, -15.625], [-5.055, 1.825, -15.057], [-4.751, 4.415, -15.085], [-11.642, 2.071, -14.67], [-11.692, 4.748, -14.688], [-17.84, 4.688, -14.549], [-17.757, 1.885, -14.392], [-15.999, 3.381, -14.113], [-13.511, 0.654, -14.06], [-0.466, 4.844, -13.927], [-0.462, 1.691, -13.685], [-6.809, 5.274, -14.035], [-9.634, 3.553, -13.758], [-2.961, 3.175, -13.674], [-4.102, 0.633, -13.46], [-8.895, 0.901, -13.092], [-6.378, 2.368, -12.702], [-13.134, 3.614, -12.545], [-15.667, 1.136, -12.326], [-18.315, 3.524, -12.171], [-11.427, 0.96, -12.225], [-4.998, 4.554, -11.965], [-2.024, -0.002, -11.815], [-15.658, 3.921, -11.563], [-8.186, 4.317, -11.581], [-10.62, 3.495, -11.218], [-1.225, 2.854, -11.469], [-3.677, 2.838, -10.382], [-13.601, 1.515, -10.177], [-17.668, 1.512, -10.079], [-6.045, 1.508, -9.951], [-19.332, 5.27, -10.003], [-15.628, 5.645, -9.798], [-3.947, 0.057, -9.825], [-11.751, 5.195, -9.878], [-9.962, 1.435, -9.747], [-7.952, 0.123, -9.68], [-1.479, 1.334, -9.523], [-13.724, 2.708, -8.004], [-17.594, 2.718, -7.957], [-5.937, 2.791, -7.887], [-15.656, 4.151, -7.895], [-19.485, 4.173, -7.861], [-9.876, 2.761, -7.77], [-3.944, 4.182, -7.817], [-7.906, 4.175, -7.808], [-1.881, 2.844, -7.759], [-11.824, 4.125, -7.758], [-11.805, 0.023, -5.862], [-7.848, -0.001, -5.859], [-3.92, 0.026, -5.87], [0.054, 0.006, -5.897], [-15.671, -0.022, -5.9], [-13.75, 1.41, -5.935], [-9.815, 1.362, -5.843], [-5.891, 1.4, -5.905], [-1.932, 1.37, -5.86], [-17.598, 1.405, -5.921], [-9.802, 2.772, -3.921], [-5.881, 2.772, -3.921], [-1.96, 2.772, -3.921], [-17.643, 2.772, -3.921], [-13.722, 2.772, -3.921], [-11.762, 4.158, -3.921], [-7.841, 4.158, -3.921], [-3.921, 4.158, -3.921], [0.0, 4.158, -3.921], [-15.682, 4.158, -3.921], [-7.841, 0.0, -1.96], [-3.921, 0.0, -1.96], [0.0, 0.0, -1.96], [-15.682, 0.0, -1.96], [-11.762, 0.0, -1.96], [-9.802, 1.386, -1.96], [-5.881, 1.386, -1.96], [-1.96, 1.386, -1.96], [-17.643, 1.386, -1.96], [-13.722, 1.386, -1.96], [-5.881, 2.772, 0.0], [-1.96, 2.772, 0.0], [-17.643, 2.772, 0.0], [-13.722, 2.772, 0.0], [-9.802, 2.772, 0.0], [-7.841, 4.158, 0.0], [-3.921, 4.158, 0.0], [0.0, 4.158, 0.0], [-15.682, 4.158, 0.0], [-11.762, 4.158, 0.0], [-3.921, 0.0, 1.96], [0.0, 0.0, 1.96], [-15.682, 0.0, 1.96], [-11.762, 0.0, 1.96], [-7.841, 0.0, 1.96], [-5.881, 1.386, 1.96], [-1.96, 1.386, 1.96], [-17.643, 1.386, 1.96], [-13.722, 1.386, 1.96], [-9.802, 1.386, 1.96], [-1.96, 2.772, 3.921], [-17.643, 2.772, 3.921], [-13.722, 2.772, 3.921], [-9.802, 2.772, 3.921], [-5.881, 2.772, 3.921], [-3.921, 4.158, 3.921], [0.0, 4.158, 3.921], [-15.682, 4.158, 3.921], [-11.762, 4.158, 3.921], [-7.841, 4.158, 3.921], [0.006, 0.042, 5.844], [-15.693, 0.002, 5.961], [-11.785, 0.082, 5.762], [-7.848, -0.002, 5.836], [-3.901, -0.052, 5.97], [-1.961, 1.401, 5.941], [-17.642, 1.425, 5.92], [-13.763, 1.415, 5.943], [-9.798, 1.376, 5.842], [-5.87, 1.36, 5.915], [-8.01, 3.962, 7.581], [-11.672, 4.045, 7.47], [-3.881, 3.88, 7.837], [-19.543, 4.282, 7.816], [-15.619, 4.165, 7.984], [-5.979, 2.648, 8.027], [-13.611, 2.766, 8.004], [-17.598, 2.816, 7.93], [-1.643, 2.592, 8.111], [-20.04, 0.836, 9.368], [-9.871, 2.524, 7.962], [-6.461, 5.573, 9.07], [-9.782, 5.536, 9.24], [-12.173, 4.54, 9.777], [-12.086, 1.454, 9.609], [-4.099, 1.434, 9.979], [-3.987, 4.58, 10.136], [-1.476, 3.038, 10.692], [-18.49, 4.445, 10.551], [-13.583, 2.963, 10.468], [-15.424, 1.563, 10.795], [-17.776, 1.724, 10.006], [-6.092, 3.15, 10.725], [-8.237, 1.474, 10.987], [-15.443, 4.525, 10.569], [-8.26, 4.446, 11.132], [-2.047, 0.237, 11.579], [-10.76, 3.004, 11.663], [-5.789, 0.226, 12.099], [-13.092, 0.215, 11.958], [-3.866, 2.954, 12.399], [-19.268, 0.19, 12.83], [-17.16, 2.905, 12.684], [-9.699, 0.215, 13.13], [-16.368, 0.085, 13.052], [-0.544, 2.954, 13.252], [-7.344, 2.966, 13.274], [-14.162, 2.99, 13.065], [-3.5, 0.192, 13.875], [-11.861, 4.338, 13.913], [-11.869, 1.626, 13.909], [-18.296, 4.331, 14.501], [-5.277, 1.617, 14.383], [-5.268, 4.305, 14.388], [-18.241, 1.581, 14.429], [-1.089, 0.173, 15.266], [-9.743, 2.97, 15.153], [-14.063, 0.181, 15.126], [-7.53, 0.181, 15.328], [-3.053, 2.946, 15.455], [-16.125, 2.971, 15.4], [-10.84, 0.193, 16.167], [-4.256, 0.174, 16.538], [-17.296, 0.19, 16.496], [-12.943, 2.962, 16.174], [-6.434, 2.953, 16.446], [-19.499, 2.94, 16.489], [-15.126, 1.553, 17.416], [-8.644, 1.567, 17.336], [-2.051, 1.553, 17.508], [-15.121, 4.384, 17.415], [-8.65, 4.318, 17.336], [-2.051, 4.34, 17.506], [-12.971, 0.207, 18.361], [-6.472, 0.149, 18.524], [-19.519, 0.181, 18.598], [-10.836, 2.931, 18.319], [-4.242, 2.933, 18.618], [-17.322, 2.967, 18.592], [-14.117, 2.98, 19.488], [-7.57, 2.914, 19.503], [-1.008, 2.951, 19.689], [-16.306, 0.198, 19.582], [-9.756, 0.152, 19.364], [-3.155, 0.165, 19.609], [-18.484, 4.348, 20.736], [-11.984, 4.317, 20.489], [-5.381, 4.238, 20.652], [-18.472, 1.585, 20.733], [-11.987, 1.557, 20.499], [-5.391, 1.583, 20.644], [-16.31, 2.989, 21.684], [-9.845, 2.875, 21.446], [-3.133, 2.944, 21.91], [-14.207, 0.245, 21.66], [-7.534, 0.088, 21.527], [-1.078, 0.176, 21.789]]}, "structure_relaxed_in_r2scan": {"lattice_angstrom": [[0.0, 5.545, 0.0], [-19.603, 0.0, 0.0], [-3.752, 2.479, 38.418]], "species": ["Zr", "Zr", "Zr", "Zr", "Zr", "Zr", "Ni", "Ni", "Ni", "Ni", "Ni", "Ni", "Si", "Ge", "Si", "Ge", "Zr", "Zr", "Zr", "Si", "Si", "Zr", "Zr", "Zr", "Zr", "Zr", "Ge", "Zr", "Ge", "Ge", "Si", "Si", "Zr", "Ge", "Ge", "Ge", "Si", "Si", "Si", "Si", "Ge", "Si", "Ge", "Si", "Si", "Si", "Ge", "Ge", "Si", "Ge", "Ge", "Si", "Ge", "Si", "Si", "Si", "Si", "Si", "Ge", "Ge", "Ge", "Ge", "Ge", "Si", "Si", "Si", "Si", "Si", "Ge", "Ge", "Ge", "Ge", "Ge", "Si", "Si", "Si", "Si", "Si", "Ge", "Ge", "Ge", "Ge", "Ge", "Si", "Si", "Si", "Si", "Si", "Ge", "Ge", "Ge", "Ge", "Ge", "Si", "Si", "Si", "Si", "Si", "Ge", "Ge", "Ge", "Ge", "Ge", "Si", "Si", "Si", "Si", "Si", "Ge", "Ge", "Ge", "Ge", "Ge", "Si", "Si", "Si", "Si", "Si", "Ge", "Ge", "Ge", "Ge", "Ge", "Ge", "Ge", "Ge", "Ge", "Ge", "Si", "Si", "Si", "Si", "Si", "Si", "Zr", "Zr", "Si", "Ge", "Ge", "Si", "Ge", "Zr", "Ni", "Ge", "Si", "Ge", "Ge", "Ge", "Si", "Zr", "Zr", "Zr", "Zr", "Zr", "Ge", "Ge", "Zr", "Zr", "Zr", "Zr", "Zr", "Si", "Ni", "Ni", "Ni", "Ni", "Ni", "Ni", "Zr", "Zr", "Zr", "Zr", "Zr", "Zr", "Zr", "Zr", "Zr", "Zr", "Zr", "Zr", "Ni", "Ni", "Ni", "Ni", "Ni", "Ni", "Zr", "Zr", "Zr", "Zr", "Zr", "Zr", "Zr", "Zr", "Zr", "Zr", "Zr", "Zr", "Ni", "Ni", "Ni", "Ni", "Ni", "Ni", "Zr", "Zr", "Zr", "Zr", "Zr", "Zr"], "cartesian_positions_angstrom": [[-0.499, 3.2, -15.91], [-7.273, 3.138, -15.947], [-13.73, 3.223, -15.603], [-15.822, 0.451, -15.594], [-9.352, 0.551, -15.754], [-2.422, 0.414, -15.548], [-5.039, 1.835, -15.05], [-4.804, 4.337, -14.908], [-11.662, 2.043, -14.624], [-11.697, 4.766, -14.583], [-17.833, 4.682, -14.47], [-17.728, 1.926, -14.325], [-15.972, 3.446, -13.983], [-13.6, 0.624, -14.012], [-0.443, 4.842, -13.855], [-0.423, 1.7, -13.595], [-6.832, 5.287, -13.916], [-9.636, 3.524, -13.76], [-2.9, 3.137, -13.61], [-4.137, 0.658, -13.403], [-8.942, 0.858, -12.931], [-6.423, 2.435, -12.787], [-13.238, 3.617, -12.489], [-15.743, 1.15, -12.323], [-18.349, 3.504, -12.083], [-11.483, 0.986, -12.202], [-4.857, 4.477, -11.969], [-2.026, -0.004, -11.775], [-15.747, 3.914, -11.419], [-8.201, 4.201, -11.52], [-10.625, 3.519, -11.197], [-1.268, 2.858, -11.394], [-3.713, 2.771, -10.282], [-13.662, 1.645, -10.214], [-17.715, 1.544, -10.035], [-6.111, 1.492, -10.014], [-19.357, 5.259, -9.917], [-15.65, 5.742, -9.748], [-3.991, 0.03, -9.862], [-11.777, 5.204, -9.886], [-9.979, 1.425, -9.766], [-7.989, 0.078, -9.675], [-1.439, 1.341, -9.488], [-13.731, 2.738, -7.986], [-17.6, 2.748, -7.925], [-5.943, 2.761, -7.908], [-15.658, 4.187, -7.885], [-19.52, 4.164, -7.799], [-9.88, 2.752, -7.782], [-3.971, 4.198, -7.831], [-7.906, 4.157, -7.8], [-1.9, 2.832, -7.719], [-11.814, 4.145, -7.755], [-11.802, 0.031, -5.854], [-7.854, -0.008, -5.859], [-3.93, 0.021, -5.86], [0.048, 0.02, -5.871], [-15.667, -0.011, -5.884], [-13.75, 1.419, -5.931], [-9.816, 1.367, -5.848], [-5.898, 1.398, -5.915], [-1.948, 1.36, -5.843], [-17.596, 1.41, -5.912], [-9.802, 2.772, -3.921], [-5.881, 2.772, -3.921], [-1.96, 2.772, -3.921], [-17.643, 2.772, -3.921], [-13.722, 2.772, -3.921], [-11.762, 4.158, -3.921], [-7.841, 4.158, -3.921], [-3.921, 4.158, -3.921], [0.0, 4.158, -3.921], [-15.682, 4.158, -3.921], [-7.841, 0.0, -1.96], [-3.921, 0.0, -1.96], [0.0, 0.0, -1.96], [-15.682, 0.0, -1.96], [-11.762, 0.0, -1.96], [-9.802, 1.386, -1.96], [-5.881, 1.386, -1.96], [-1.96, 1.386, -1.96], [-17.643, 1.386, -1.96], [-13.722, 1.386, -1.96], [-5.881, 2.772, 0.0], [-1.96, 2.772, 0.0], [-17.643, 2.772, 0.0], [-13.722, 2.772, 0.0], [-9.802, 2.772, 0.0], [-7.841, 4.158, 0.0], [-3.921, 4.158, 0.0], [0.0, 4.158, 0.0], [-15.682, 4.158, 0.0], [-11.762, 4.158, 0.0], [-3.921, 0.0, 1.96], [0.0, 0.0, 1.96], [-15.682, 0.0, 1.96], [-11.762, 0.0, 1.96], [-7.841, 0.0, 1.96], [-5.881, 1.386, 1.96], [-1.96, 1.386, 1.96], [-17.643, 1.386, 1.96], [-13.722, 1.386, 1.96], [-9.802, 1.386, 1.96], [-1.96, 2.772, 3.921], [-17.643, 2.772, 3.921], [-13.722, 2.772, 3.921], [-9.802, 2.772, 3.921], [-5.881, 2.772, 3.921], [-3.921, 4.158, 3.921], [0.0, 4.158, 3.921], [-15.682, 4.158, 3.921], [-11.762, 4.158, 3.921], [-7.841, 4.158, 3.921], [0.011, 0.042, 5.841], [-15.666, -0.015, 5.972], [-11.762, 0.057, 5.788], [-7.863, -0.019, 5.814], [-3.918, -0.013, 5.951], [-1.961, 1.414, 5.957], [-17.62, 1.403, 5.89], [-13.738, 1.412, 5.938], [-9.789, 1.358, 5.783], [-5.9, 1.378, 5.931], [-8.066, 4.076, 7.672], [-11.584, 4.046, 7.538], [-3.877, 3.934, 7.819], [-19.508, 4.277, 7.804], [-15.6, 4.143, 8.015], [-5.999, 2.768, 8.025], [-13.553, 2.77, 7.974], [-17.566, 2.805, 7.856], [-1.58, 2.597, 8.121], [-19.967, 0.807, 9.358], [-9.792, 2.467, 7.881], [-6.538, 5.759, 9.081], [-9.836, 5.644, 9.413], [-12.167, 4.449, 9.865], [-12.171, 1.474, 9.674], [-4.069, 1.517, 9.988], [-4.033, 4.646, 10.11], [-1.449, 3.038, 10.674], [-18.496, 4.388, 10.524], [-13.698, 2.951, 10.517], [-15.482, 1.505, 10.822], [-17.766, 1.728, 9.936], [-6.097, 3.128, 10.796], [-8.27, 1.537, 11.101], [-15.535, 4.473, 10.648], [-8.27, 4.464, 11.221], [-2.06, 0.246, 11.575], [-10.813, 2.991, 11.803], [-5.785, 0.292, 12.157], [-13.122, 0.177, 11.988], [-3.844, 3.055, 12.434], [-19.247, 0.214, 12.745], [-17.218, 2.882, 12.689], [-9.712, 0.238, 13.235], [-16.349, 0.095, 13.163], [-0.585, 2.942, 13.232], [-7.339, 3.018, 13.392], [-14.214, 2.949, 13.132], [-3.462, 0.256, 13.873], [-11.893, 4.331, 13.957], [-11.894, 1.615, 13.947], [-18.342, 4.311, 14.434], [-5.293, 1.626, 14.423], [-5.269, 4.357, 14.43], [-18.308, 1.576, 14.43], [-1.047, 0.16, 15.259], [-9.746, 2.981, 15.198], [-14.096, 0.2, 15.12], [-7.562, 0.21, 15.38], [-3.096, 2.928, 15.424], [-16.172, 2.951, 15.414], [-10.883, 0.204, 16.225], [-4.319, 0.169, 16.558], [-17.381, 0.165, 16.55], [-12.956, 2.974, 16.203], [-6.452, 2.972, 16.476], [-19.474, 2.92, 16.531], [-15.149, 1.548, 17.416], [-8.674, 1.564, 17.366], [-2.073, 1.553, 17.467], [-15.142, 4.371, 17.414], [-8.686, 4.347, 17.357], [-2.07, 4.324, 17.461], [-12.987, 0.199, 18.312], [-6.476, 0.168, 18.517], [-19.512, 0.158, 18.576], [-10.894, 2.935, 18.293], [-4.26, 2.934, 18.554], [-17.354, 2.951, 18.585], [-14.143, 2.973, 19.468], [-7.6, 2.935, 19.482], [-1.011, 2.936, 19.607], [-16.327, 0.183, 19.576], [-9.762, 0.148, 19.372], [-3.182, 0.172, 19.554], [-18.474, 4.334, 20.707], [-12.001, 4.312, 20.441], [-5.381, 4.258, 20.615], [-18.474, 1.573, 20.716], [-12.006, 1.562, 20.452], [-5.381, 1.582, 20.62], [-16.249, 2.949, 21.632], [-9.798, 2.873, 21.38], [-3.087, 2.934, 21.811], [-14.206, 0.259, 21.574], [-7.553, 0.148, 21.466], [-1.071, 0.173, 21.718]]}}, {"contact_face": "(101)", "contact_strains_percent": [5.1, -4.1], "area_angstrom2": 108.7, "formula": "Ge63Ni30Si63Zr64", "electron_barrier_eV": 0.65, "hole_barrier_eV": 0.38, "interface_energy_J_per_m2": -0.43, "rough_electron_barriers_at_the_semiconductors_upper_and_lower_faces_from_the_field_in_its_middle_eV": [0.59, 0.72], "depth_of_the_deepest_atom_whose_bonding_differs_from_the_bulks_angstrom": 4.0, "k_mesh": [6, 2, 1], "largest_force_eV_per_angstrom": 0.063, "relaxation_settled": true, "thickest_mixed_layer_angstrom": 3.1, "contact_atoms": 94, "contact_atoms_over_3.6_angstrom_from_the_semiconductors": 53, "structure_from_the_learned_potential": {"lattice_angstrom": [[0.0, 5.545, 0.0], [-19.603, 0.0, 0.0], [-1.005, -1.807, 40.026]], "species": ["Zr", "Zr", "Zr", "Zr", "Ni", "Ni", "Ni", "Ni", "Zr", "Zr", "Zr", "Zr", "Ni", "Ge", "Zr", "Zr", "Si", "Ge", "Ni", "Ni", "Si", "Zr", "Zr", "Zr", "Si", "Si", "Si", "Ge", "Zr", "Ge", "Si", "Ge", "Ge", "Zr", "Si", "Ge", "Ge", "Ge", "Si", "Si", "Si", "Ge", "Ge", "Ge", "Si", "Ge", "Si", "Si", "Ge", "Ge", "Si", "Ge", "Si", "Si", "Si", "Si", "Si", "Si", "Ge", "Ge", "Ge", "Ge", "Ge", "Si", "Si", "Si", "Si", "Si", "Ge", "Ge", "Ge", "Ge", "Ge", "Si", "Si", "Si", "Si", "Si", "Ge", "Ge", "Ge", "Ge", "Ge", "Si", "Si", "Si", "Si", "Si", "Ge", "Ge", "Ge", "Ge", "Ge", "Si", "Si", "Si", "Si", "Si", "Ge", "Ge", "Ge", "Ge", "Ge", "Si", "Si", "Si", "Si", "Si", "Ge", "Ge", "Ge", "Ge", "Ge", "Si", "Si", "Si", "Si", "Si", "Ge", "Ge", "Ge", "Ge", "Ge", "Ge", "Ge", "Ge", "Si", "Ge", "Ge", "Si", "Si", "Si", "Si", "Si", "Ge", "Ge", "Si", "Si", "Ge", "Si", "Ge", "Zr", "Ge", "Si", "Si", "Ge", "Si", "Si", "Zr", "Zr", "Zr", "Zr", "Ni", "Ni", "Zr", "Zr", "Ni", "Zr", "Zr", "Ge", "Zr", "Zr", "Zr", "Zr", "Ni", "Ni", "Ni", "Ni", "Zr", "Zr", "Zr", "Zr", "Zr", "Zr", "Zr", "Zr", "Ni", "Ni", "Ni", "Ni", "Zr", "Zr", "Zr", "Zr", "Zr", "Zr", "Zr", "Zr", "Ni", "Ni", "Ni", "Ni", "Zr", "Zr", "Zr", "Zr", "Zr", "Zr", "Zr", "Zr", "Ni", "Ni", "Ni", "Ni", "Zr", "Zr", "Zr", "Zr", "Zr", "Zr", "Zr", "Zr", "Ni", "Ni", "Ni", "Ni", "Zr", "Zr", "Zr", "Zr"], "cartesian_positions_angstrom": [[-17.155, 1.329, -15.54], [-12.303, 5.486, -15.532], [-7.293, 3.944, -15.477], [-2.374, 2.398, -15.218], [-1.617, 5.035, -15.227], [-16.457, 3.986, -15.334], [-6.708, 1.008, -15.189], [-11.641, 2.639, -15.152], [-9.354, 1.226, -14.982], [-14.301, 2.49, -14.955], [-4.254, 5.118, -14.555], [-18.886, 4.15, -14.391], [-19.557, 1.517, -13.898], [-5.213, 2.377, -13.991], [-9.897, 4.049, -13.56], [-15.154, 5.326, -13.449], [-1.77, 0.42, -13.24], [-12.687, 3.99, -13.25], [-7.654, 2.558, -13.155], [-16.414, 2.666, -13.114], [-17.666, 0.752, -12.941], [-6.769, 5.402, -12.567], [-11.897, 1.163, -12.373], [-1.778, 3.306, -12.248], [-9.21, 1.084, -12.352], [-14.399, 2.359, -12.193], [-4.36, 4.012, -11.882], [-18.75, 2.694, -11.671], [-3.855, 1.141, -11.738], [-16.949, 4.412, -11.555], [-6.23, 2.664, -11.437], [-11.26, 3.696, -11.174], [-8.614, 3.58, -11.14], [-0.131, -0.008, -10.967], [-2.787, 4.795, -10.015], [-13.886, 1.414, -9.955], [-1.989, 1.633, -9.808], [-9.819, 1.35, -9.849], [-7.875, 5.446, -9.758], [-11.862, 5.537, -9.76], [-15.882, 0.067, -9.768], [-5.75, 1.085, -9.671], [-17.911, 1.326, -9.485], [-0.029, 4.345, -8.079], [-13.764, 2.78, -7.926], [-3.805, 4.076, -7.893], [-5.838, 2.736, -7.889], [-9.834, 2.78, -7.858], [-15.722, 4.168, -7.848], [-7.819, 4.1, -7.786], [-1.853, 2.739, -7.728], [-11.812, 4.175, -7.782], [-17.748, 2.889, -7.751], [-11.789, 0.024, -5.85], [-7.825, 0.004, -5.878], [-3.896, -0.026, -5.94], [0.014, -0.046, -5.94], [-15.698, 0.018, -5.886], [-13.744, 1.414, -5.916], [-9.809, 1.381, -5.894], [-5.845, 1.388, -5.89], [-1.918, 1.333, -5.829], [-17.671, 1.4, -5.867], [-9.802, 2.772, -3.921], [-5.881, 2.772, -3.921], [-1.96, 2.772, -3.921], [-17.643, 2.772, -3.921], [-13.722, 2.772, -3.921], [-11.762, 4.158, -3.921], [-7.841, 4.158, -3.921], [-3.921, 4.158, -3.921], [0.0, 4.158, -3.921], [-15.682, 4.158, -3.921], [-7.841, 0.0, -1.96], [-3.921, 0.0, -1.96], [0.0, 0.0, -1.96], [-15.682, 0.0, -1.96], [-11.762, 0.0, -1.96], [-9.802, 1.386, -1.96], [-5.881, 1.386, -1.96], [-1.96, 1.386, -1.96], [-17.643, 1.386, -1.96], [-13.722, 1.386, -1.96], [-5.881, 2.772, 0.0], [-1.96, 2.772, 0.0], [-17.643, 2.772, 0.0], [-13.722, 2.772, 0.0], [-9.802, 2.772, 0.0], [-7.841, 4.158, 0.0], [-3.921, 4.158, 0.0], [0.0, 4.158, 0.0], [-15.682, 4.158, 0.0], [-11.762, 4.158, 0.0], [-3.921, 0.0, 1.96], [0.0, 0.0, 1.96], [-15.682, 0.0, 1.96], [-11.762, 0.0, 1.96], [-7.841, 0.0, 1.96], [-5.881, 1.386, 1.96], [-1.96, 1.386, 1.96], [-17.643, 1.386, 1.96], [-13.722, 1.386, 1.96], [-9.802, 1.386, 1.96], [-1.96, 2.772, 3.921], [-17.643, 2.772, 3.921], [-13.722, 2.772, 3.921], [-9.802, 2.772, 3.921], [-5.881, 2.772, 3.921], [-3.921, 4.158, 3.921], [0.0, 4.158, 3.921], [-15.682, 4.158, 3.921], [-11.762, 4.158, 3.921], [-7.841, 4.158, 3.921], [0.019, -0.008, 5.874], [-15.698, -0.037, 5.923], [-11.763, -0.007, 5.949], [-7.87, 0.038, 5.844], [-3.912, 0.018, 5.819], [-1.936, 1.371, 5.883], [-17.635, 1.388, 5.918], [-13.734, 1.361, 5.862], [-9.823, 1.43, 5.956], [-5.895, 1.356, 5.83], [-3.908, 4.088, 7.677], [-7.824, 4.328, 7.822], [-19.595, 4.141, 7.819], [-13.735, 2.76, 7.805], [-15.711, 4.132, 7.924], [-11.761, 4.154, 7.96], [-5.939, 2.734, 7.765], [-1.942, 2.748, 7.854], [-17.654, 2.725, 7.944], [-9.731, 2.862, 7.951], [-3.963, -0.042, 9.619], [-6.155, 1.032, 9.71], [-13.836, 1.312, 9.703], [-0.105, 5.517, 9.792], [-15.798, 5.455, 9.992], [-17.713, 1.429, 10.008], [-3.972, 3.432, 10.765], [-2.024, 1.509, 9.936], [-6.757, 3.732, 10.276], [-12.113, 5.073, 10.313], [-9.371, 2.478, 10.238], [-10.054, 0.718, 11.534], [-0.277, 3.868, 11.499], [-14.872, 2.552, 11.501], [-5.182, 5.21, 11.979], [-17.228, 3.848, 11.832], [-12.273, 2.42, 11.894], [-2.558, 5.32, 12.141], [-7.494, 1.058, 12.162], [-16.613, 1.154, 12.196], [-2.142, 2.553, 12.102], [-4.611, 2.344, 13.076], [-14.308, 5.176, 12.435], [-11.726, 5.207, 12.61], [-19.261, 1.158, 12.487], [-9.53, 3.721, 12.645], [-6.926, 3.815, 13.034], [-14.969, 2.45, 14.113], [-0.251, 3.951, 14.179], [-10.11, 1.032, 14.281], [-5.075, 5.216, 14.654], [-17.621, 2.482, 14.298], [-2.847, 3.821, 14.595], [-12.75, 1.018, 14.452], [-7.892, 5.132, 14.759], [-16.894, 5.248, 14.58], [-2.149, 1.107, 14.838], [-12.045, 3.715, 14.786], [-7.151, 2.18, 15.194], [-14.323, 5.191, 16.145], [-9.462, 3.712, 16.341], [-4.435, 2.331, 16.43], [-19.13, 1.069, 16.135], [-18.498, 3.821, 16.478], [-13.672, 2.389, 16.521], [-8.818, 0.896, 16.749], [-3.745, 5.109, 16.802], [-16.263, 2.365, 16.886], [-11.419, 0.924, 17.016], [-6.494, 4.973, 17.228], [-1.497, 3.707, 17.009], [-16.903, 5.193, 18.181], [-12.06, 3.749, 18.271], [-7.094, 2.25, 18.454], [-2.111, 0.982, 18.338], [0.128, 5.094, 18.628], [-14.651, 3.73, 18.582], [-9.752, 2.278, 18.737], [-4.74, 0.843, 18.814], [-18.825, 2.306, 18.934], [-13.977, 0.922, 18.945], [-9.063, 4.989, 19.113], [-4.113, 3.588, 19.133], [-16.233, 2.316, 20.314], [-11.344, 0.901, 20.375], [-6.395, 4.928, 20.502], [-1.474, 3.602, 20.444], [-0.818, 0.826, 20.737], [-15.581, 5.05, 20.628], [-10.691, 3.624, 20.739], [-5.692, 2.134, 20.855], [-18.184, 5.002, 21.052], [-13.304, 3.626, 21.069], [-8.34, 2.148, 21.188], [-3.417, 0.701, 21.217], [-18.853, 2.296, 22.476], [-13.935, 0.903, 22.347], [-8.986, 4.962, 22.395], [-4.067, 3.52, 22.566], [-1.755, 2.059, 22.876], [-16.54, 0.817, 22.676], [-11.677, 5.002, 22.759], [-6.66, 3.464, 22.907], [-1.156, 4.918, 23.207], [-15.907, 3.598, 23.091], [-11.009, 2.208, 23.133], [-5.982, 0.659, 23.222]]}, "structure_relaxed_in_r2scan": {"lattice_angstrom": [[0.0, 5.545, 0.0], [-19.603, 0.0, 0.0], [-1.069, -1.818, 39.953]], "species": ["Zr", "Zr", "Zr", "Zr", "Ni", "Ni", "Ni", "Ni", "Zr", "Zr", "Zr", "Zr", "Ni", "Ge", "Zr", "Zr", "Si", "Ge", "Ni", "Ni", "Si", "Zr", "Zr", "Zr", "Si", "Si", "Si", "Ge", "Zr", "Ge", "Si", "Ge", "Ge", "Zr", "Si", "Ge", "Ge", "Ge", "Si", "Si", "Si", "Ge", "Ge", "Ge", "Si", "Ge", "Si", "Si", "Ge", "Ge", "Si", "Ge", "Si", "Si", "Si", "Si", "Si", "Si", "Ge", "Ge", "Ge", "Ge", "Ge", "Si", "Si", "Si", "Si", "Si", "Ge", "Ge", "Ge", "Ge", "Ge", "Si", "Si", "Si", "Si", "Si", "Ge", "Ge", "Ge", "Ge", "Ge", "Si", "Si", "Si", "Si", "Si", "Ge", "Ge", "Ge", "Ge", "Ge", "Si", "Si", "Si", "Si", "Si", "Ge", "Ge", "Ge", "Ge", "Ge", "Si", "Si", "Si", "Si", "Si", "Ge", "Ge", "Ge", "Ge", "Ge", "Si", "Si", "Si", "Si", "Si", "Ge", "Ge", "Ge", "Ge", "Ge", "Ge", "Ge", "Ge", "Si", "Ge", "Ge", "Si", "Si", "Si", "Si", "Si", "Ge", "Ge", "Si", "Si", "Ge", "Si", "Ge", "Zr", "Ge", "Si", "Si", "Ge", "Si", "Si", "Zr", "Zr", "Zr", "Zr", "Ni", "Ni", "Zr", "Zr", "Ni", "Zr", "Zr", "Ge", "Zr", "Zr", "Zr", "Zr", "Ni", "Ni", "Ni", "Ni", "Zr", "Zr", "Zr", "Zr", "Zr", "Zr", "Zr", "Zr", "Ni", "Ni", "Ni", "Ni", "Zr", "Zr", "Zr", "Zr", "Zr", "Zr", "Zr", "Zr", "Ni", "Ni", "Ni", "Ni", "Zr", "Zr", "Zr", "Zr", "Zr", "Zr", "Zr", "Zr", "Ni", "Ni", "Ni", "Ni", "Zr", "Zr", "Zr", "Zr", "Zr", "Zr", "Zr", "Zr", "Ni", "Ni", "Ni", "Ni", "Zr", "Zr", "Zr", "Zr"], "cartesian_positions_angstrom": [[-17.159, 1.338, -15.463], [-12.294, 5.469, -15.534], [-7.314, 3.933, -15.423], [-2.362, 2.387, -15.218], [-1.658, 4.99, -15.21], [-16.469, 3.999, -15.277], [-6.771, 0.997, -15.156], [-11.685, 2.579, -15.186], [-9.393, 1.179, -14.958], [-14.309, 2.514, -14.936], [-4.207, 5.11, -14.509], [-18.942, 4.192, -14.355], [-19.417, 1.669, -13.703], [-5.264, 2.347, -13.938], [-9.971, 4.015, -13.636], [-15.165, 5.382, -13.432], [-1.669, 0.482, -13.265], [-12.748, 4.058, -13.192], [-7.678, 2.554, -13.09], [-16.496, 2.619, -13.087], [-17.656, 0.671, -12.813], [-6.744, 5.434, -12.517], [-11.924, 1.207, -12.392], [-1.724, 3.361, -12.253], [-9.223, 1.049, -12.325], [-14.459, 2.429, -12.207], [-4.309, 4.083, -11.885], [-18.707, 2.724, -11.539], [-3.768, 1.203, -11.768], [-16.874, 4.377, -11.475], [-6.16, 2.733, -11.459], [-11.284, 3.71, -11.169], [-8.635, 3.606, -11.191], [-0.15, 0.005, -10.86], [-2.746, 4.817, -10.011], [-13.859, 1.428, -9.992], [-2.067, 1.692, -9.763], [-9.842, 1.378, -9.842], [-7.899, 5.478, -9.783], [-11.833, 5.528, -9.736], [-15.856, 0.062, -9.681], [-5.739, 1.093, -9.734], [-17.884, 1.3, -9.432], [-0.044, 4.356, -8.065], [-13.763, 2.755, -7.913], [-3.808, 4.097, -7.91], [-5.832, 2.725, -7.916], [-9.833, 2.784, -7.844], [-15.714, 4.149, -7.795], [-7.813, 4.108, -7.823], [-1.858, 2.764, -7.678], [-11.819, 4.164, -7.769], [-17.755, 2.903, -7.735], [-11.784, 0.02, -5.844], [-7.82, -0.004, -5.888], [-3.909, -0.022, -5.933], [0.011, -0.048, -5.926], [-15.696, 0.022, -5.865], [-13.74, 1.4, -5.904], [-9.804, 1.375, -5.892], [-5.852, 1.394, -5.903], [-1.924, 1.324, -5.817], [-17.676, 1.394, -5.86], [-9.802, 2.772, -3.921], [-5.881, 2.772, -3.921], [-1.96, 2.772, -3.921], [-17.643, 2.772, -3.921], [-13.722, 2.772, -3.921], [-11.762, 4.158, -3.921], [-7.841, 4.158, -3.921], [-3.921, 4.158, -3.921], [0.0, 4.158, -3.921], [-15.682, 4.158, -3.921], [-7.841, 0.0, -1.96], [-3.921, 0.0, -1.96], [0.0, 0.0, -1.96], [-15.682, 0.0, -1.96], [-11.762, 0.0, -1.96], [-9.802, 1.386, -1.96], [-5.881, 1.386, -1.96], [-1.96, 1.386, -1.96], [-17.643, 1.386, -1.96], [-13.722, 1.386, -1.96], [-5.881, 2.772, 0.0], [-1.96, 2.772, 0.0], [-17.643, 2.772, 0.0], [-13.722, 2.772, 0.0], [-9.802, 2.772, 0.0], [-7.841, 4.158, 0.0], [-3.921, 4.158, 0.0], [0.0, 4.158, 0.0], [-15.682, 4.158, 0.0], [-11.762, 4.158, 0.0], [-3.921, 0.0, 1.96], [0.0, 0.0, 1.96], [-15.682, 0.0, 1.96], [-11.762, 0.0, 1.96], [-7.841, 0.0, 1.96], [-5.881, 1.386, 1.96], [-1.96, 1.386, 1.96], [-17.643, 1.386, 1.96], [-13.722, 1.386, 1.96], [-9.802, 1.386, 1.96], [-1.96, 2.772, 3.921], [-17.643, 2.772, 3.921], [-13.722, 2.772, 3.921], [-9.802, 2.772, 3.921], [-5.881, 2.772, 3.921], [-3.921, 4.158, 3.921], [0.0, 4.158, 3.921], [-15.682, 4.158, 3.921], [-11.762, 4.158, 3.921], [-7.841, 4.158, 3.921], [0.022, -0.007, 5.864], [-15.69, -0.025, 5.904], [-11.749, -0.011, 5.944], [-7.845, 0.036, 5.844], [-3.903, 0.002, 5.828], [-1.936, 1.368, 5.888], [-17.635, 1.385, 5.909], [-13.716, 1.357, 5.852], [-9.808, 1.423, 5.948], [-5.881, 1.356, 5.828], [-3.912, 4.091, 7.716], [-7.793, 4.335, 7.825], [-19.577, 4.134, 7.801], [-13.707, 2.762, 7.776], [-15.682, 4.126, 7.877], [-11.731, 4.167, 7.977], [-5.93, 2.725, 7.765], [-1.934, 2.742, 7.864], [-17.633, 2.717, 7.924], [-9.689, 2.864, 7.935], [-3.943, -0.032, 9.644], [-6.176, 1.031, 9.71], [-13.877, 1.349, 9.695], [-0.03, 5.493, 9.777], [-15.757, 5.407, 9.931], [-17.652, 1.419, 10.019], [-3.938, 3.455, 10.803], [-1.956, 1.488, 9.956], [-6.735, 3.774, 10.29], [-12.134, 5.154, 10.318], [-9.303, 2.49, 10.232], [-10.025, 0.782, 11.551], [-0.284, 3.87, 11.499], [-14.866, 2.64, 11.461], [-5.16, 5.205, 12.019], [-17.216, 3.93, 11.86], [-12.267, 2.448, 11.937], [-2.545, 5.345, 12.2], [-7.479, 1.029, 12.176], [-16.592, 1.226, 12.236], [-2.121, 2.535, 12.108], [-4.554, 2.34, 13.14], [-14.302, 5.231, 12.45], [-11.7, 5.228, 12.601], [-19.202, 1.15, 12.539], [-9.506, 3.743, 12.618], [-6.907, 3.796, 13.078], [-14.92, 2.519, 14.067], [-0.182, 3.984, 14.174], [-10.117, 1.07, 14.276], [-5.049, 5.236, 14.685], [-17.572, 2.538, 14.346], [-2.78, 3.849, 14.651], [-12.734, 1.06, 14.457], [-7.903, 5.124, 14.79], [-16.888, 5.316, 14.599], [-2.131, 1.123, 14.874], [-12.05, 3.766, 14.778], [-7.105, 2.146, 15.244], [-14.318, 5.217, 16.157], [-9.443, 3.715, 16.36], [-4.413, 2.344, 16.463], [-19.129, 1.085, 16.154], [-18.483, 3.83, 16.475], [-13.693, 2.414, 16.491], [-8.851, 0.89, 16.729], [-3.72, 5.078, 16.824], [-16.288, 2.394, 16.857], [-11.469, 0.956, 16.998], [-6.499, 4.965, 17.246], [-1.479, 3.672, 17.005], [-16.901, 5.218, 18.179], [-12.072, 3.787, 18.254], [-7.073, 2.247, 18.474], [-2.093, 0.939, 18.309], [0.136, 5.076, 18.624], [-14.666, 3.76, 18.556], [-9.75, 2.302, 18.7], [-4.725, 0.833, 18.832], [-18.844, 2.297, 18.947], [-13.996, 0.974, 18.928], [-9.074, 5.03, 19.092], [-4.138, 3.559, 19.131], [-16.296, 2.321, 20.279], [-11.406, 0.909, 20.308], [-6.455, 4.881, 20.484], [-1.529, 3.574, 20.406], [-0.881, 0.808, 20.717], [-15.664, 5.074, 20.613], [-10.766, 3.618, 20.698], [-5.747, 2.1, 20.86], [-18.267, 5.0, 21.051], [-13.385, 3.651, 21.015], [-8.4, 2.12, 21.155], [-3.469, 0.63, 21.188], [-18.901, 2.3, 22.441], [-13.987, 0.94, 22.274], [-9.048, 4.934, 22.352], [-4.117, 3.477, 22.52], [-1.822, 1.978, 22.864], [-16.624, 0.838, 22.661], [-11.736, 5.006, 22.698], [-6.729, 3.408, 22.895], [-1.208, 4.852, 23.165], [-15.984, 3.598, 23.018], [-11.085, 2.177, 23.044], [-6.072, 0.624, 23.204]]}}, {"contact_face": "(310)", "contact_strains_percent": [5.7, -4.2], "area_angstrom2": 108.7, "formula": "Ge68Ni24Si67Zr49", "electron_barrier_eV": 0.56, "hole_barrier_eV": 0.47, "interface_energy_J_per_m2": -0.3, "rough_electron_barriers_at_the_semiconductors_upper_and_lower_faces_from_the_field_in_its_middle_eV": [0.47, 0.66], "k_mesh": [6, 2, 1], "largest_force_eV_per_angstrom": 0.064, "relaxation_settled": true, "thickest_mixed_layer_angstrom": 4.2, "contact_atoms": 73, "contact_atoms_over_3.6_angstrom_from_the_semiconductors": 33, "structure_from_the_learned_potential": {"lattice_angstrom": [[0.0, 5.545, 0.0], [-19.603, 0.0, 0.0], [1.544, -1.38, 38.372]], "species": ["Zr", "Zr", "Zr", "Zr", "Ni", "Ni", "Ni", "Ni", "Zr", "Zr", "Zr", "Zr", "Si", "Zr", "Zr", "Zr", "Zr", "Ni", "Ni", "Ni", "Ni", "Zr", "Zr", "Zr", "Ge", "Si", "Si", "Ge", "Si", "Si", "Ge", "Zr", "Ge", "Ge", "Si", "Ge", "Si", "Si", "Si", "Ge", "Ge", "Ge", "Ge", "Si", "Si", "Si", "Si", "Ge", "Si", "Ge", "Ge", "Si", "Ge", "Ge", "Si", "Si", "Si", "Si", "Si", "Si", "Ge", "Ge", "Ge", "Ge", "Ge", "Si", "Si", "Si", "Si", "Si", "Ge", "Ge", "Ge", "Ge", "Ge", "Si", "Si", "Si", "Si", "Si", "Ge", "Ge", "Ge", "Ge", "Ge", "Si", "Si", "Si", "Si", "Si", "Ge", "Ge", "Ge", "Ge", "Ge", "Si", "Si", "Si", "Si", "Si", "Ge", "Ge", "Ge", "Ge", "Ge", "Si", "Si", "Si", "Si", "Si", "Ge", "Ge", "Ge", "Ge", "Ge", "Si", "Si", "Si", "Si", "Si", "Ge", "Ge", "Ge", "Ge", "Ge", "Ge", "Si", "Ge", "Ge", "Si", "Ge", "Si", "Si", "Si", "Ge", "Si", "Ge", "Ge", "Si", "Si", "Si", "Ge", "Ge", "Ge", "Si", "Zr", "Si", "Si", "Ge", "Si", "Ge", "Ni", "Ge", "Si", "Ge", "Ge", "Zr", "Zr", "Ge", "Ge", "Si", "Zr", "Zr", "Zr", "Ni", "Ni", "Ni", "Ge", "Zr", "Zr", "Zr", "Si", "Zr", "Zr", "Zr", "Ni", "Zr", "Ni", "Ni", "Ni", "Zr", "Zr", "Zr", "Zr", "Zr", "Zr", "Zr", "Zr", "Ni", "Ni", "Ni", "Ni", "Zr", "Zr", "Zr", "Zr", "Zr", "Zr", "Zr", "Zr", "Ni", "Ni", "Ni", "Ni", "Zr", "Zr", "Zr", "Zr"], "cartesian_positions_angstrom": [[-1.528, 2.301, -16.522], [-8.016, 4.885, -16.01], [-11.397, 4.998, -15.918], [-17.901, 2.306, -16.169], [-3.788, 0.71, -16.021], [-3.869, 3.713, -15.996], [-13.699, 3.672, -15.54], [-13.685, 0.904, -15.543], [-19.271, 5.06, -15.712], [-9.32, 2.117, -15.352], [-5.969, 2.034, -15.434], [-15.946, 5.101, -15.377], [-3.188, 2.244, -14.367], [-11.974, 2.27, -14.007], [-15.363, 2.352, -13.788], [-2.365, 5.049, -14.131], [-5.36, 4.7, -13.728], [-17.659, 0.926, -13.698], [-7.644, 0.734, -13.575], [-17.693, 3.738, -13.644], [-7.702, 3.352, -13.525], [-9.951, 4.967, -13.318], [-0.427, 2.354, -13.606], [-13.367, 5.143, -13.028], [-19.503, 5.18, -12.963], [-6.089, 2.018, -12.58], [-9.408, 2.128, -12.493], [-16.05, 5.057, -12.503], [-17.724, 2.313, -11.945], [-13.555, 2.416, -11.814], [-7.412, 4.769, -11.782], [-3.554, 2.012, -11.794], [-11.485, 3.587, -11.534], [-3.58, 4.718, -11.613], [-1.271, 3.796, -11.388], [-9.759, 1.394, -10.057], [-0.214, 5.389, -9.839], [-15.772, 5.428, -10.039], [-11.708, 5.402, -9.962], [-5.868, 1.599, -9.874], [-13.756, 1.194, -9.794], [-17.759, 1.236, -9.808], [-1.871, 1.559, -9.636], [-7.758, 0.114, -9.671], [-3.906, 0.234, -9.537], [-9.804, 2.736, -7.983], [-13.706, 2.696, -7.898], [-15.701, 4.053, -8.016], [-17.689, 2.701, -7.884], [-19.574, 4.187, -7.779], [-11.75, 4.124, -7.9], [-5.872, 2.861, -7.846], [-7.857, 4.172, -7.812], [-3.899, 4.206, -7.737], [-1.918, 2.854, -7.686], [-11.76, -0.022, -5.92], [-7.864, 0.02, -5.868], [-3.934, 0.051, -5.823], [0.04, 0.025, -5.848], [-15.678, -0.07, -5.974], [-13.73, 1.359, -5.899], [-9.815, 1.409, -5.938], [-5.897, 1.421, -5.9], [-1.943, 1.374, -5.828], [-17.601, 1.382, -5.883], [-9.802, 2.772, -3.921], [-5.881, 2.772, -3.921], [-1.96, 2.772, -3.921], [-17.643, 2.772, -3.921], [-13.722, 2.772, -3.921], [-11.762, 4.158, -3.921], [-7.841, 4.158, -3.921], [-3.921, 4.158, -3.921], [0.0, 4.158, -3.921], [-15.682, 4.158, -3.921], [-7.841, 0.0, -1.96], [-3.921, 0.0, -1.96], [0.0, 0.0, -1.96], [-15.682, 0.0, -1.96], [-11.762, 0.0, -1.96], [-9.802, 1.386, -1.96], [-5.881, 1.386, -1.96], [-1.96, 1.386, -1.96], [-17.643, 1.386, -1.96], [-13.722, 1.386, -1.96], [-5.881, 2.772, 0.0], [-1.96, 2.772, 0.0], [-17.643, 2.772, 0.0], [-13.722, 2.772, 0.0], [-9.802, 2.772, 0.0], [-7.841, 4.158, 0.0], [-3.921, 4.158, 0.0], [0.0, 4.158, 0.0], [-15.682, 4.158, 0.0], [-11.762, 4.158, 0.0], [-3.921, 0.0, 1.96], [0.0, 0.0, 1.96], [-15.682, 0.0, 1.96], [-11.762, 0.0, 1.96], [-7.841, 0.0, 1.96], [-5.881, 1.386, 1.96], [-1.96, 1.386, 1.96], [-17.643, 1.386, 1.96], [-13.722, 1.386, 1.96], [-9.802, 1.386, 1.96], [-1.96, 2.772, 3.921], [-17.643, 2.772, 3.921], [-13.722, 2.772, 3.921], [-9.802, 2.772, 3.921], [-5.881, 2.772, 3.921], [-3.921, 4.158, 3.921], [0.0, 4.158, 3.921], [-15.682, 4.158, 3.921], [-11.762, 4.158, 3.921], [-7.841, 4.158, 3.921], [0.01, -0.024, 5.924], [-15.708, -0.028, 5.905], [-11.766, -0.02, 5.907], [-7.863, 0.022, 5.864], [-3.894, 0.034, 5.849], [-1.918, 1.396, 5.901], [-17.659, 1.384, 5.888], [-13.735, 1.348, 5.845], [-9.816, 1.396, 5.898], [-5.89, 1.385, 5.872], [-3.86, 4.127, 7.739], [-5.898, 2.881, 7.75], [-11.769, 4.101, 7.865], [-15.712, 4.078, 7.854], [-13.736, 2.725, 7.785], [-7.891, 4.232, 7.848], [-9.794, 2.781, 7.875], [-1.894, 2.775, 7.886], [-17.688, 2.714, 7.891], [-19.598, 4.201, 7.959], [-3.864, 0.056, 9.581], [-13.74, 1.211, 9.62], [-5.881, 1.654, 9.743], [-11.724, 5.483, 9.827], [-7.906, 0.133, 9.794], [-15.693, 5.419, 9.833], [-9.922, 1.512, 9.896], [-17.648, 1.269, 9.836], [-1.986, 1.48, 9.914], [-0.067, 5.452, 10.101], [-5.815, 5.05, 11.34], [-13.486, 2.459, 11.578], [-17.47, 2.689, 11.763], [-3.046, 4.884, 11.864], [-3.26, 2.429, 11.858], [-15.473, 4.117, 11.882], [-5.728, 2.263, 11.992], [-0.155, 3.719, 11.938], [-11.135, 2.434, 12.121], [-11.259, 4.941, 12.15], [-7.788, 3.562, 12.297], [-8.637, 0.854, 12.497], [-0.878, 0.901, 13.002], [-17.697, 0.836, 13.273], [-14.015, 0.987, 13.362], [-4.836, 3.766, 13.454], [-4.194, 0.874, 13.892], [-13.411, 3.779, 13.929], [-9.792, 3.687, 14.096], [-15.972, 2.427, 13.987], [-15.833, 5.088, 14.028], [-6.77, 5.025, 14.238], [-6.683, 2.048, 14.324], [-2.038, 3.622, 14.229], [-18.273, 3.773, 14.295], [-11.373, 0.92, 14.567], [-8.604, 0.651, 15.364], [-14.238, 0.968, 16.028], [-17.577, 0.982, 15.952], [-4.656, 3.531, 16.069], [-0.312, 2.28, 15.918], [-7.88, 3.572, 16.413], [-0.301, 5.056, 15.954], [-10.095, 2.206, 16.527], [-10.142, 4.973, 16.59], [-2.589, 0.82, 16.333], [-15.61, 3.716, 16.48], [-5.95, 0.736, 16.781], [-12.342, 3.653, 16.776], [-18.3, 3.699, 17.794], [-8.532, 0.801, 18.308], [-1.913, 3.604, 17.707], [-11.788, 0.878, 18.291], [-4.21, 2.162, 18.35], [-14.032, 5.052, 18.436], [-4.21, 4.949, 18.345], [-14.021, 2.337, 18.451], [-16.277, 0.944, 18.668], [-6.503, 3.531, 18.926], [-19.588, 0.91, 18.466], [-9.832, 3.583, 19.032], [-2.61, 0.814, 19.891], [-12.456, 3.679, 20.324], [-5.864, 0.752, 20.234], [-15.652, 3.714, 20.133], [-8.154, 4.93, 20.68], [-17.944, 2.324, 20.273], [-8.148, 2.188, 20.69], [-17.949, 5.07, 20.268], [-0.666, 3.662, 20.471], [-10.479, 0.847, 21.035], [-3.907, 3.57, 20.746], [-13.707, 0.917, 20.976]]}, "structure_relaxed_in_r2scan": {"lattice_angstrom": [[0.0, 5.545, 0.0], [-19.603, 0.0, 0.0], [1.531, -1.341, 38.315]], "species": ["Zr", "Zr", "Zr", "Zr", "Ni", "Ni", "Ni", "Ni", "Zr", "Zr", "Zr", "Zr", "Si", "Zr", "Zr", "Zr", "Zr", "Ni", "Ni", "Ni", "Ni", "Zr", "Zr", "Zr", "Ge", "Si", "Si", "Ge", "Si", "Si", "Ge", "Zr", "Ge", "Ge", "Si", "Ge", "Si", "Si", "Si", "Ge", "Ge", "Ge", "Ge", "Si", "Si", "Si", "Si", "Ge", "Si", "Ge", "Ge", "Si", "Ge", "Ge", "Si", "Si", "Si", "Si", "Si", "Si", "Ge", "Ge", "Ge", "Ge", "Ge", "Si", "Si", "Si", "Si", "Si", "Ge", "Ge", "Ge", "Ge", "Ge", "Si", "Si", "Si", "Si", "Si", "Ge", "Ge", "Ge", "Ge", "Ge", "Si", "Si", "Si", "Si", "Si", "Ge", "Ge", "Ge", "Ge", "Ge", "Si", "Si", "Si", "Si", "Si", "Ge", "Ge", "Ge", "Ge", "Ge", "Si", "Si", "Si", "Si", "Si", "Ge", "Ge", "Ge", "Ge", "Ge", "Si", "Si", "Si", "Si", "Si", "Ge", "Ge", "Ge", "Ge", "Ge", "Ge", "Si", "Ge", "Ge", "Si", "Ge", "Si", "Si", "Si", "Ge", "Si", "Ge", "Ge", "Si", "Si", "Si", "Ge", "Ge", "Ge", "Si", "Zr", "Si", "Si", "Ge", "Si", "Ge", "Ni", "Ge", "Si", "Ge", "Ge", "Zr", "Zr", "Ge", "Ge", "Si", "Zr", "Zr", "Zr", "Ni", "Ni", "Ni", "Ge", "Zr", "Zr", "Zr", "Si", "Zr", "Zr", "Zr", "Ni", "Zr", "Ni", "Ni", "Ni", "Zr", "Zr", "Zr", "Zr", "Zr", "Zr", "Zr", "Zr", "Ni", "Ni", "Ni", "Ni", "Zr", "Zr", "Zr", "Zr", "Zr", "Zr", "Zr", "Zr", "Ni", "Ni", "Ni", "Ni", "Zr", "Zr", "Zr", "Zr"], "cartesian_positions_angstrom": [[-1.498, 2.258, -16.573], [-7.974, 4.83, -15.952], [-11.346, 4.969, -15.917], [-17.903, 2.301, -16.187], [-3.765, 0.647, -15.987], [-3.795, 3.723, -15.962], [-13.693, 3.675, -15.527], [-13.676, 0.877, -15.526], [-19.302, 5.033, -15.836], [-9.289, 2.089, -15.291], [-5.912, 2.021, -15.381], [-16.016, 5.117, -15.421], [-3.115, 2.191, -14.378], [-11.921, 2.298, -14.016], [-15.37, 2.348, -13.83], [-2.341, 5.007, -14.081], [-5.38, 4.713, -13.717], [-17.634, 0.98, -13.653], [-7.615, 0.715, -13.511], [-17.645, 3.709, -13.65], [-7.689, 3.272, -13.445], [-9.9, 4.958, -13.332], [-0.408, 2.318, -13.67], [-13.368, 5.2, -13.121], [-19.471, 5.159, -13.105], [-6.088, 2.021, -12.454], [-9.423, 2.15, -12.411], [-16.037, 5.007, -12.472], [-17.94, 2.38, -11.906], [-13.557, 2.441, -11.842], [-7.381, 4.71, -11.741], [-3.516, 1.985, -11.824], [-11.536, 3.683, -11.546], [-3.598, 4.682, -11.596], [-1.201, 3.813, -11.418], [-9.748, 1.399, -10.022], [-0.217, 5.389, -9.815], [-15.791, 5.457, -10.028], [-11.696, 5.438, -9.883], [-5.879, 1.596, -9.864], [-13.764, 1.225, -9.817], [-17.773, 1.269, -9.801], [-1.867, 1.553, -9.642], [-7.76, 0.085, -9.654], [-3.906, 0.25, -9.533], [-9.811, 2.744, -7.95], [-13.718, 2.705, -7.897], [-15.716, 4.069, -8.01], [-17.697, 2.703, -7.859], [-19.584, 4.178, -7.76], [-11.76, 4.128, -7.865], [-5.884, 2.854, -7.84], [-7.865, 4.166, -7.792], [-3.915, 4.198, -7.752], [-1.937, 2.849, -7.694], [-11.77, -0.013, -5.901], [-7.864, 0.016, -5.86], [-3.935, 0.042, -5.831], [0.028, 0.031, -5.843], [-15.683, -0.066, -5.967], [-13.74, 1.367, -5.898], [-9.817, 1.4, -5.923], [-5.899, 1.41, -5.898], [-1.956, 1.378, -5.83], [-17.609, 1.378, -5.872], [-9.802, 2.772, -3.921], [-5.881, 2.772, -3.921], [-1.96, 2.772, -3.921], [-17.643, 2.772, -3.921], [-13.722, 2.772, -3.921], [-11.762, 4.158, -3.921], [-7.841, 4.158, -3.921], [-3.921, 4.158, -3.921], [0.0, 4.158, -3.921], [-15.682, 4.158, -3.921], [-7.841, 0.0, -1.96], [-3.921, 0.0, -1.96], [0.0, 0.0, -1.96], [-15.682, 0.0, -1.96], [-11.762, 0.0, -1.96], [-9.802, 1.386, -1.96], [-5.881, 1.386, -1.96], [-1.96, 1.386, -1.96], [-17.643, 1.386, -1.96], [-13.722, 1.386, -1.96], [-5.881, 2.772, 0.0], [-1.96, 2.772, 0.0], [-17.643, 2.772, 0.0], [-13.722, 2.772, 0.0], [-9.802, 2.772, 0.0], [-7.841, 4.158, 0.0], [-3.921, 4.158, 0.0], [0.0, 4.158, 0.0], [-15.682, 4.158, 0.0], [-11.762, 4.158, 0.0], [-3.921, 0.0, 1.96], [0.0, 0.0, 1.96], [-15.682, 0.0, 1.96], [-11.762, 0.0, 1.96], [-7.841, 0.0, 1.96], [-5.881, 1.386, 1.96], [-1.96, 1.386, 1.96], [-17.643, 1.386, 1.96], [-13.722, 1.386, 1.96], [-9.802, 1.386, 1.96], [-1.96, 2.772, 3.921], [-17.643, 2.772, 3.921], [-13.722, 2.772, 3.921], [-9.802, 2.772, 3.921], [-5.881, 2.772, 3.921], [-3.921, 4.158, 3.921], [0.0, 4.158, 3.921], [-15.682, 4.158, 3.921], [-11.762, 4.158, 3.921], [-7.841, 4.158, 3.921], [0.009, -0.012, 5.901], [-15.701, -0.022, 5.902], [-11.759, -0.012, 5.906], [-7.856, 0.015, 5.869], [-3.903, 0.032, 5.855], [-1.931, 1.394, 5.895], [-17.655, 1.384, 5.876], [-13.728, 1.355, 5.85], [-9.804, 1.4, 5.908], [-5.891, 1.387, 5.866], [-3.887, 4.146, 7.765], [-5.892, 2.852, 7.76], [-11.762, 4.114, 7.864], [-15.71, 4.085, 7.853], [-13.728, 2.735, 7.786], [-7.873, 4.235, 7.861], [-9.782, 2.797, 7.88], [-1.916, 2.794, 7.853], [-17.682, 2.716, 7.869], [-19.602, 4.199, 7.914], [-3.842, 0.124, 9.572], [-13.738, 1.22, 9.619], [-5.883, 1.611, 9.75], [-11.713, 5.507, 9.812], [-7.871, 0.187, 9.752], [-15.698, 5.429, 9.835], [-9.92, 1.542, 9.914], [-17.664, 1.28, 9.824], [-1.958, 1.528, 9.915], [-0.058, 5.448, 10.024], [-5.801, 4.8, 11.182], [-13.464, 2.474, 11.578], [-17.482, 2.68, 11.766], [-3.019, 4.88, 11.871], [-3.262, 2.426, 11.865], [-15.438, 4.128, 11.887], [-5.725, 2.139, 11.989], [-0.138, 3.824, 11.942], [-11.095, 2.394, 12.104], [-11.261, 4.956, 12.141], [-7.752, 3.501, 12.471], [-8.584, 0.806, 12.511], [-0.889, 0.931, 13.078], [-17.73, 0.821, 13.237], [-14.026, 0.99, 13.339], [-4.909, 3.733, 13.452], [-4.195, 0.832, 13.902], [-13.455, 3.801, 13.948], [-9.85, 3.709, 14.137], [-16.02, 2.454, 13.862], [-15.856, 5.104, 14.014], [-6.761, 5.014, 14.235], [-6.642, 1.955, 14.362], [-2.092, 3.644, 14.276], [-18.254, 3.797, 14.307], [-11.44, 0.894, 14.617], [-8.595, 0.627, 15.392], [-14.238, 0.946, 16.009], [-17.546, 1.015, 15.934], [-4.65, 3.519, 16.055], [-0.313, 2.277, 15.823], [-7.867, 3.532, 16.388], [-0.314, 5.088, 15.881], [-10.102, 2.179, 16.504], [-10.13, 4.974, 16.628], [-2.594, 0.833, 16.336], [-15.6, 3.747, 16.491], [-5.941, 0.719, 16.81], [-12.344, 3.67, 16.721], [-18.312, 3.721, 17.702], [-8.496, 0.77, 18.323], [-1.919, 3.604, 17.657], [-11.735, 0.886, 18.301], [-4.2, 2.158, 18.366], [-13.996, 5.074, 18.412], [-4.193, 4.946, 18.366], [-13.991, 2.338, 18.421], [-16.269, 0.95, 18.599], [-6.517, 3.514, 18.89], [-19.627, 0.918, 18.405], [-9.85, 3.557, 19.04], [-2.592, 0.829, 19.888], [-12.423, 3.679, 20.33], [-5.828, 0.764, 20.284], [-15.624, 3.728, 20.064], [-8.116, 4.936, 20.669], [-17.959, 2.343, 20.139], [-8.121, 2.15, 20.677], [-17.966, 5.086, 20.14], [-0.761, 3.663, 20.361], [-10.464, 0.837, 21.017], [-3.983, 3.579, 20.788], [-13.738, 0.928, 20.946]]}}], "notes_on_the_results": {"notes": ["in all of its cells the two crystals have mixed, so the interface isn't abrupt: the barrier there is that of the mixed layer found, and not of the contact's own crystal and face, and the interface energy includes the heat of that reaction, as far as this thin cell and short search let it go", "the search could add or remove atoms at the chemical potentials given, as if from a reservoir, and the interface energy includes what that gained; had the two crystals been their only source, with pure elements left over, the same cells would give −0.35 J/m², or less if those elements reacted in turn"]}, "run_times": ["structure search with the learned potential PET-MAD, 3 runs (208 to 220 atoms): 624 to 1,173 s each on 16 vCPUs (AMD EPYC, Intel Xeon).", "r²SCAN relaxation in our DFT code, 3 runs (208 to 220 atoms): 190 to 579 s each on 60 vCPUs (AMD EPYC).", "r²SCAN single point in our DFT code (210 atoms): 770 s on 60 vCPUs (AMD EPYC).", "r²SCAN single point in our DFT code, 2 runs (208 to 220 atoms): 274 to 333 s each on 60 vCPUs (AMD EPYC, Intel Xeon)."]}